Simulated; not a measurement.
{"formula": "MgCl2·6H2O", "space_group": "C2/m", "property": "electric field gradients and quadrupole couplings", "method": {"name": "r²SCAN+rVV10", "program": "dft", "known_error": "In our tests on 74 crystals, 83 quadrupole couplings of various elements lay typically 10% from the measured ones, and within 25% four times in five, though small ones can be far off."}, "notes": ["The gradients are for atoms at rest. Vzz is the tensor's principal value of largest size. A coupling is the size of eQVzz/h, for the isotope's tabulated quadrupole moment Q (Stone, IAEA, INDC(NDS)-0833, 2021). A site's number counts its element's sites in the structure's order.", "Our tests had no ²H. Where water or a CH₃, NH₃ or NH₄ group turns, a measured coupling is an average, and can be far smaller.", "The remaining notes are on the crystal's structure and ground state.", "In a crystal of molecules, the gap in r²SCAN+rVV10 was typically 35 to 45% narrower than by G₀W₀ in our tests."], "values": {"sites": {"Mg": {"Vzz_1e21_V_per_m2": 0.141, "asymmetry": 0.15, "isotope": "25Mg", "quadrupole_coupling_size_MHz": 0.678, "highest_NQR_line_MHz": 0.202}, "O1": {"Vzz_1e21_V_per_m2": -15.8, "asymmetry": 0.71, "isotope": "17O", "quadrupole_coupling_size_MHz": 9.8, "highest_NQR_line_MHz": 2.72}, "O2": {"Vzz_1e21_V_per_m2": -14.8, "asymmetry": 0.77, "isotope": "17O", "quadrupole_coupling_size_MHz": 9.18, "highest_NQR_line_MHz": 2.52}, "H1": {"Vzz_1e21_V_per_m2": 3.71, "asymmetry": 0.14, "isotope": "2H", "quadrupole_coupling_size_MHz": 0.256, "highest_NQR_line_MHz": 0.201}, "H2": {"Vzz_1e21_V_per_m2": 4.14, "asymmetry": 0.13, "isotope": "2H", "quadrupole_coupling_size_MHz": 0.286, "highest_NQR_line_MHz": 0.224}, "H3": {"Vzz_1e21_V_per_m2": 3.64, "asymmetry": 0.13, "isotope": "2H", "quadrupole_coupling_size_MHz": 0.251, "highest_NQR_line_MHz": 0.197}, "H4": {"Vzz_1e21_V_per_m2": 4.0, "asymmetry": 0.11, "isotope": "2H", "quadrupole_coupling_size_MHz": 0.276, "highest_NQR_line_MHz": 0.215}, "Cl": {"Vzz_1e21_V_per_m2": 2.27, "asymmetry": 0.05, "Vzz_axis": "at 41° to the line to its nearest atom, an H", "isotope": "35Cl", "quadrupole_coupling_size_MHz": 4.48, "highest_NQR_line_MHz": 2.24}}}, "structure": {"cell": {"a": 9.791, "b": 6.789, "c": 6.079, "beta": 93.02}, "sites": [["Mg", "2a", 0, 0, 0], ["O", "4i", 0.201, 0, 0.1098], ["O", "8j", 0.0455, 0.2178, 0.78], ["H", "4i", 0.2395, 0, 0.2609], ["H", "4i", 0.2761, 0, 0.0128], ["H", "8j", 0.0232, 0.307, 0.2862], ["H", "8j", 0.1192, 0.2053, 0.6804], ["Cl", "4i", 0.3121, 0, 0.6065]], "relaxed_in": "r²SCAN+rVV10", "starting_structure": "a measured one from the Crystallography Open Database"}, "ground_state": {"method": "r²SCAN+rVV10", "program": "dft", "energy_above_hull_meV_per_atom": 1, "magnetic_order": "none"}, "notes_on_the_results": {"notes": ["By Löwdin's projections, Cl's p orbital along the axis of Vzz holds 1.85 electrons, and the two across it 1.90 each on average. These counts move charge from anions to cations, so they compare only between sites with like neighbours, and to about 0.03 electron. In our tests an imbalance of under 0.2 electron followed the gradient poorly."]}, "run_times": {"this_property": ["r²SCAN+rVV10 single point with electric field gradients (21 atoms, 192 k-points): 6 s on 16 vCPUs (AMD EPYC).", "r²SCAN+rVV10 single point (21 atoms, 192 k-points): 8 s on 16 vCPUs (AMD EPYC).", "Together these used 3.7 vCPU-minutes."]}}